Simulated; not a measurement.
{"formula": "RhIn", "space_group": "Pm-3m", "property": "vacancy", "of": {"defect": "Rh vacancy", "charge": 0}, "method": {"name": "r²SCAN supercell, relaxed in a fixed cell", "program": "dft", "known_error": "In 25 pure metals the vacancy's energy was 0.3 eV from the measured one on average and up to 1.1 eV off; no alloy or metallic compound was checked, and of magnetic compounds only two oxides, whose O vacancies were 0.3 and 0.9 eV too high."}, "notes": ["It is in a supercell of 54 atoms that repeats every 9.6 Å.", "In the compound the chemical potential of Rh is at most its element's, and wherever it is lower, the vacancy costs less by as much."], "values": {"formation_energy_with_its_atom_put_in_its_element_eV": 0.65, "the_same_with_no_atom_moved_eV": 0.84, "element_as": "fcc Rh (space group Fm-3m)", "change_of_net_moment_muB": 0.0}, "structure": {"cell": {"a": 3.204}, "sites": [["Rh", "1a", 0, 0, 0], ["In", "1b", 0.5, 0.5, 0.5]], "relaxed_in": "r²SCAN", "starting_structure": "a measured one from the Crystallography Open Database"}, "ground_state": {"method": "r²SCAN", "program": "dft", "energy_above_hull_meV_per_atom": 0, "magnetic_order": "none"}, "notes_on_the_results": {"notes": ["Relaxing moves the nearest atoms: 8 In by 0.08 Å inwards on average; 6 Rh by 0.02 Å outwards on average.", "A learned potential (PET-OMat) gave DFT its first guess, and found no other low minimum by pushing the atoms around this vacancy."]}, "run_times": {"this_property": ["The learned potential PET-OMat, relaxations of a supercell with a vacancy (53 atoms, 1 defect position): 14 s on 16 vCPUs (AMD EPYC).", "r²SCAN relaxation in a fixed cell, 2 runs (3×3×3 k-mesh, 3 steps): 34 s (53 atoms) and 39 s (54 atoms) on 16 vCPUs (AMD EPYC).", "r²SCAN single point, 3 runs (53 atoms): from 37 s (256 k-points) to 80 s (3×3×3 k-mesh, spin-polarised) on 16 vCPUs, summing to 2.6 min.", "r²SCAN single point, 3 runs: from 1 s (2 atoms, 9×9×9 k-mesh) to 64 s (53 atoms, 3×3×3 k-mesh) on 4 vCPUs (Intel Xeon), summing to 69 s.", "Together these used 70 vCPU-minutes.", "Its runs, timed or not, include those on the perfect crystal, but not any shared ones behind its element's energy."]}}